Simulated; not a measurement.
{"material": "W on InGaAs₂(001)", "family": "semiconductors under one contact", "design": {"semiconductor": "InGaAs2", "face": "(001)", "contact": "W"}, "name": "W on InGaAs₂(001)", "semiconductor": "InGaAs2", "semiconductor_face": "(001)", "contact": "W", "contact_structure": "bcc", "contact_space_group": "Im-3m", "spin": "none, so any magnetic order is left out", "terminating_element": null, "segregated_element": null, "method": "Periodic cells of alternating semiconductor and contact, each with two interfaces and its own orientation of the contact, which takes the strain. The learned potential PET-MAD chose each cell's endings and arrangement. Our DFT code then relaxed all but the semiconductor's middle in r²SCAN (PAW, 480 eV). A barrier joins r²SCAN's Fermi level to the bulk's HSE06 band edges through the electrostatic potential in that middle, with spin–orbit coupling in the valence edge. It and the interface energy are means of the cell's two interfaces. The interface energy is against the bulk semiconductor and the strained contact, whose strain energy is the learned potential's, at the chemical potentials given, which are in the middle of any range that is left free, and against the pure element for any added atoms. That with no reservoir has each cell at the potentials that favour it least, of those that the two crystals allow with the difference between the two mixed elements held as given. A relaxation has settled once its forces are under 0.12 eV/Å and the next step promises under 0.03 eV, or once they are under 0.35 eV/Å and two steps have gained under 0.03 eV.", "check_against_measurements": {"summary": "The calculated electron barriers were compared with 84 published values, for cleanly laid metals and a few silicides on 16 semiconductors, and their difference between two semiconductors under one contact was 0.42 eV off (root mean square), or 0.38 eV without two partly finished cases. Diamond, SiC, GaN and ZnO were then set aside, as their barriers had been 0.6 to 1.2 eV off in separate checks of changing the contact, and on the other eleven it was 0.30 eV off, against 0.58 eV for predicting none, with barriers that were 0.16 eV too low on average, and nearly 0.4 eV on ZnS, ZnTe and CdTe. The difference between two contacts on one III–V crystal was worse than predicting none, and so was that between two nitrides or other such compounds on Si or Ge. On Ge, counting a later comparison, six of the seven contacts that were calculated under 0.35 eV measure 0.49 to 0.60. The ordered alloys, InAs, GaSb, AlSb, AlP, BP, BAs, BeTe, CdSe, the polar faces of CdS, compound contacts on any of these but Si and Ge, hole barriers, interface energies and the effect of changing the face are unchecked.", "properties": {"electron barrier": {"bar": "missed, with an error in a change of 0.42 eV, against a bar of 0.40 and 1.50 for predicting no change, once two partly finished cases are counted", "least_change_taken_as_resolved": "0.45 eV"}}, "failed": {"a barrier's change between two contacts on one III–V crystal": "an error in a change of 0.22 eV, against a bar of 0.40 and 0.17 for predicting no change", "a barrier's change between two nitrides or other such compounds on Si or Ge": "an error in a change of 0.36 eV, against a bar of 0.40 and 0.26 for predicting no change"}}, "notes": ["arsenic's chemical potential is against its layers as r²SCAN relaxed them, which lie much further apart than in grey arsenic", "every interface is clean and at 0 K; the search lets the outer 3 to 4 Å of each crystal mix, which for a reactive metal can take up most or all of the contact, as that may be only 11 Å thick", "the search is short and can miss the lowest arrangement, and the barriers have no image lowering or band bending", "the k-mesh is shifted to leave out the zone's centre, so states at a band's very edge aren't sampled; a negative barrier means that the Fermi level lies in the band, and its size is rough", "VASP supplied the band edges' small steps from the k-mesh to the true extrema, and the spin–orbit shift", "the two mixed elements' chemical potentials differ as the energies of formation of InAs and GaAs do, or as nearly as the contact allows", "InGaAs₂ is an ordered crystal, which stands for the alloy with equal parts"], "caution": "Some of these results are doubtful; see the notes after them.", "electron_barrier_eV": -0.1, "hole_barrier_eV": 0.62, "hse06_band_gap_eV": 0.52, "interface_energy_J_per_m2": 2.02, "interface_energy_with_no_reservoir_J_per_m2": 2.12, "values_are": "means over the cells", "cells_without_a_result": 0, "barrier_standard_error_eV": 0.08, "barrier_standard_error_is": "from the difference between a cell's two interfaces", "chemical_potentials_against_the_elements_eV": {"In": -0.36, "Ga": -0.49, "As": -0.36, "W": 0.0}, "cells": [{"contact_face": "(100)", "contact_strains_percent": [-2.3, -2.3], "area_angstrom2": 86.3, "formula": "As42Ga18In21W72", "electron_barrier_eV": -0.02, "hole_barrier_eV": 0.54, "interface_energy_J_per_m2": 2.02, "rough_electron_barriers_at_the_semiconductors_upper_and_lower_faces_from_the_field_in_its_middle_eV": [0.16, -0.2], "depth_of_the_deepest_atom_whose_bonding_differs_from_the_bulks_angstrom": 4.4, "k_mesh": [4, 4, 1], "largest_force_eV_per_angstrom": 0.061, "relaxation_settled": true, "thickest_mixed_layer_angstrom": 0.0, "contact_atoms": 72, "contact_atoms_over_3.6_angstrom_from_the_semiconductors": 38, "structure_from_the_learned_potential": {"lattice_angstrom": [[4.154, 8.308, 0.0], [-8.308, 4.154, 0.0], [-2.299, -0.885, 36.12]], "species": ["W", "W", "W", "W", "W", "W", "W", "W", "W", "W", "W", "W", "W", "W", "W", "W", "W", "W", "W", "W", "W", "W", "W", "W", "W", "W", "W", "As", "As", "As", "As", "As", "As", "In", "In", "In", "In", "In", "In", "As", "As", "As", "As", "As", "Ga", "Ga", "Ga", "Ga", "Ga", "As", "As", "As", "As", "As", "In", "In", "In", "In", "In", "As", "As", "As", "As", "As", "Ga", "Ga", "Ga", "Ga", "Ga", "As", "As", "As", "As", "As", "In", "In", "In", "In", "In", "As", "As", "As", "As", "As", "Ga", "Ga", "Ga", "Ga", "Ga", "As", "As", "As", "As", "As", "In", "In", "In", "In", "In", "Ga", "Ga", "Ga", "As", "As", "As", "As", "As", "As", "W", "W", "W", "W", "W", "W", "W", "W", "W", "W", "W", "W", "W", "W", "W", "W", "W", "W", "W", "W", "W", "W", "W", "W", "W", "W", "W", "W", "W", "W", "W", "W", "W", "W", "W", "W", "W", "W", "W", "W", "W", "W", "W", "W", "W"], "cartesian_positions_angstrom": [[-5.466, 8.093, -16.679], [0.078, 5.323, -16.672], [-6.847, 5.326, -16.669], [1.46, 8.091, -16.664], [-4.079, 3.942, -16.662], [-1.308, 2.553, -16.663], [-4.08, 10.861, -16.662], [-2.695, 6.71, -16.659], [-1.309, 9.478, -16.656], [-0.614, 0.48, -15.08], [-1.988, 4.638, -15.087], [-6.163, 3.253, -15.074], [-3.379, 1.864, -15.062], [-3.401, 8.782, -15.07], [-0.624, 7.392, -15.066], [0.775, 3.251, -15.057], [2.156, 6.005, -15.05], [-4.78, 6.032, -15.047], [-6.882, 5.319, -13.476], [-5.473, 8.12, -13.478], [0.053, 5.313, -13.466], [-1.278, 2.576, -13.452], [-4.07, 10.87, -13.445], [1.47, 8.059, -13.452], [-4.046, 3.967, -13.437], [-2.702, 6.696, -13.437], [-1.327, 9.475, -13.431], [-3.367, 1.862, -12.161], [-6.132, 3.324, -12.072], [-0.627, 7.394, -12.067], [-0.655, 0.464, -12.037], [-3.407, 8.762, -12.048], [-1.974, 4.614, -11.974], [-4.835, 6.005, -11.461], [0.812, 3.2, -11.417], [2.137, 6.013, -11.276], [-2.189, 10.156, -9.859], [-1.996, 1.742, -9.808], [-1.836, 6.219, -9.729], [0.316, 2.238, -8.778], [-4.269, 6.232, -8.8], [-4.513, 10.42, -8.808], [0.461, 6.232, -8.639], [-0.026, 10.278, -8.437], [-4.163, 4.198, -7.284], [-4.256, 8.371, -7.374], [0.029, 0.013, -7.399], [0.045, 4.206, -7.289], [0.018, 8.171, -7.142], [-6.249, 4.158, -5.956], [2.08, 4.14, -5.896], [2.148, 8.328, -5.911], [-2.059, 4.168, -5.952], [-2.153, 8.287, -5.955], [-2.077, 10.385, -4.323], [-6.231, 6.231, -4.323], [2.077, 6.231, -4.323], [-2.077, 2.077, -4.323], [-2.077, 6.231, -4.323], [-4.154, 2.077, -2.726], [-4.154, 6.231, -2.726], [-4.154, 10.385, -2.726], [0.0, 2.077, -2.726], [0.0, 6.231, -2.726], [-4.154, 4.154, -1.363], [-4.154, 8.308, -1.363], [0.0, 0.0, -1.363], [0.0, 4.154, -1.363], [0.0, 8.308, -1.363], [-6.231, 4.154, 0.0], [2.077, 4.154, 0.0], [2.077, 8.308, 0.0], [-2.077, 4.154, 0.0], [-2.077, 8.308, 0.0], [-2.077, 10.385, 1.597], [-6.231, 6.231, 1.597], [2.077, 6.231, 1.597], [-2.077, 2.077, 1.597], [-2.077, 6.231, 1.597], [-4.154, 2.077, 3.195], [-4.154, 6.231, 3.195], [-4.154, 10.385, 3.195], [0.0, 2.077, 3.195], [0.0, 6.231, 3.195], [-4.154, 4.154, 4.557], [-4.154, 8.308, 4.557], [0.0, 0.0, 4.557], [0.0, 4.154, 4.557], [0.0, 8.308, 4.557], [-6.25, 4.193, 5.953], [2.093, 4.122, 5.911], [2.066, 8.221, 5.898], [-2.064, 4.149, 5.997], [-2.079, 8.352, 5.997], [-2.415, 1.949, 7.432], [2.671, 6.163, 7.419], [-2.809, 10.468, 7.443], [-6.545, 6.261, 7.568], [-2.17, 6.303, 7.626], [0.425, 3.055, 9.771], [-2.218, 4.375, 9.829], [0.578, 10.088, 9.831], [-5.004, 5.848, 9.923], [3.295, 8.689, 9.957], [-0.85, 7.144, 9.977], [-2.178, 11.297, 9.975], [-3.61, 8.597, 10.01], [1.927, 5.794, 9.974], [1.248, 7.881, 11.382], [-5.683, 7.891, 11.397], [-7.047, 5.086, 11.402], [-4.303, 10.682, 11.4], [-1.507, 9.266, 11.402], [-2.935, 6.524, 11.432], [-0.114, 5.148, 11.431], [-4.336, 3.792, 11.432], [-1.513, 2.352, 11.519], [0.55, 3.043, 13.016], [-2.224, 4.446, 13.008], [0.551, 9.981, 13.018], [-3.607, 8.593, 13.019], [3.314, 8.591, 13.039], [-0.834, 7.2, 13.043], [-2.221, 11.362, 13.051], [-4.995, 5.82, 13.057], [1.928, 5.828, 13.052], [1.238, 7.9, 14.624], [-2.914, 6.513, 14.63], [-7.07, 5.13, 14.631], [-0.148, 5.13, 14.628], [-5.686, 7.899, 14.628], [-4.3, 10.668, 14.629], [-1.528, 9.281, 14.626], [-4.298, 3.744, 14.631], [-1.533, 2.363, 14.644], [-3.607, 8.592, 16.231], [-0.839, 7.208, 16.235], [1.932, 5.821, 16.236], [-4.992, 5.824, 16.239], [-2.224, 4.438, 16.23], [0.546, 3.054, 16.228], [-2.223, 11.358, 16.236], [0.545, 9.976, 16.233], [3.316, 8.59, 16.234], [-5.684, 7.9, 17.85], [-2.915, 6.518, 17.852], [-0.147, 5.132, 17.848], [-7.07, 5.13, 17.85], [-4.302, 3.746, 17.848], [-1.532, 2.361, 17.848], [-4.298, 10.668, 17.852], [-1.532, 9.284, 17.854], [1.237, 7.899, 17.848]]}, "structure_relaxed_in_r2scan": {"lattice_angstrom": [[4.154, 8.308, 0.0], [-8.308, 4.154, 0.0], [-2.18, -0.815, 36.162]], "species": ["W", "W", "W", "W", "W", "W", "W", "W", "W", "W", "W", "W", "W", "W", "W", "W", "W", "W", "W", "W", "W", "W", "W", "W", "W", "W", "W", "As", "As", "As", "As", "As", "As", "In", "In", "In", "In", "In", "In", "As", "As", "As", "As", "As", "Ga", "Ga", "Ga", "Ga", "Ga", "As", "As", "As", "As", "As", "In", "In", "In", "In", "In", "As", "As", "As", "As", "As", "Ga", "Ga", "Ga", "Ga", "Ga", "As", "As", "As", "As", "As", "In", "In", "In", "In", "In", "As", "As", "As", "As", "As", "Ga", "Ga", "Ga", "Ga", "Ga", "As", "As", "As", "As", "As", "In", "In", "In", "In", "In", "Ga", "Ga", "Ga", "As", "As", "As", "As", "As", "As", "W", "W", "W", "W", "W", "W", "W", "W", "W", "W", "W", "W", "W", "W", "W", "W", "W", "W", "W", "W", "W", "W", "W", "W", "W", "W", "W", "W", "W", "W", "W", "W", "W", "W", "W", "W", "W", "W", "W", "W", "W", "W", "W", "W", "W"], "cartesian_positions_angstrom": [[-5.527, 8.052, -16.676], [0.017, 5.278, -16.662], [-6.908, 5.284, -16.657], [1.4, 8.048, -16.64], [-4.14, 3.896, -16.64], [-1.366, 2.509, -16.644], [-4.139, 10.818, -16.646], [-2.757, 6.668, -16.644], [-1.369, 9.434, -16.626], [-0.675, 0.435, -15.041], [-2.054, 4.589, -15.06], [-6.219, 3.202, -15.021], [-3.439, 1.812, -15.005], [-3.463, 8.737, -15.019], [-0.682, 7.353, -15.015], [0.702, 3.208, -15.039], [2.093, 5.966, -15.019], [-4.838, 5.983, -15.021], [-6.967, 5.29, -13.493], [-5.547, 8.055, -13.538], [-0.04, 5.27, -13.475], [-1.326, 2.52, -13.426], [-4.118, 10.832, -13.463], [1.43, 8.007, -13.426], [-4.087, 3.918, -13.443], [-2.741, 6.646, -13.441], [-1.393, 9.425, -13.382], [-3.445, 1.806, -12.075], [-6.179, 3.321, -12.027], [-0.653, 7.349, -11.987], [-0.712, 0.41, -11.887], [-3.546, 8.698, -12.024], [-2.026, 4.537, -11.861], [-4.892, 5.965, -11.48], [0.801, 3.216, -11.435], [2.034, 6.013, -11.172], [-2.076, 9.977, -9.933], [-1.965, 1.947, -9.794], [-1.882, 6.21, -9.662], [0.391, 2.229, -8.756], [-4.33, 6.212, -8.794], [-4.424, 10.4, -8.856], [0.444, 6.255, -8.602], [0.0, 10.328, -8.39], [-4.169, 4.215, -7.247], [-4.241, 8.373, -7.396], [0.038, 0.002, -7.434], [0.071, 4.193, -7.281], [0.04, 8.214, -7.124], [-6.264, 4.161, -5.943], [2.104, 4.146, -5.889], [2.175, 8.324, -5.906], [-2.046, 4.17, -5.946], [-2.149, 8.293, -5.951], [-2.077, 10.385, -4.323], [-6.231, 6.231, -4.323], [2.077, 6.231, -4.323], [-2.077, 2.077, -4.323], [-2.077, 6.231, -4.323], [-4.154, 2.077, -2.726], [-4.154, 6.231, -2.726], [-4.154, 10.385, -2.726], [0.0, 2.077, -2.726], [0.0, 6.231, -2.726], [-4.154, 4.154, -1.363], [-4.154, 8.308, -1.363], [0.0, 0.0, -1.363], [0.0, 4.154, -1.363], [0.0, 8.308, -1.363], [-6.231, 4.154, 0.0], [2.077, 4.154, 0.0], [2.077, 8.308, 0.0], [-2.077, 4.154, 0.0], [-2.077, 8.308, 0.0], [-2.077, 10.385, 1.597], [-6.231, 6.231, 1.597], [2.077, 6.231, 1.597], [-2.077, 2.077, 1.597], [-2.077, 6.231, 1.597], [-4.154, 2.077, 3.195], [-4.154, 6.231, 3.195], [-4.154, 10.385, 3.195], [0.0, 2.077, 3.195], [0.0, 6.231, 3.195], [-4.154, 4.154, 4.557], [-4.154, 8.308, 4.557], [0.0, 0.0, 4.557], [0.0, 4.154, 4.557], [0.0, 8.308, 4.557], [-6.248, 4.228, 5.951], [2.087, 4.148, 5.906], [2.062, 8.281, 5.894], [-2.08, 4.145, 5.948], [-2.086, 8.258, 5.999], [-2.6, 2.004, 7.437], [2.699, 6.223, 7.4], [-2.77, 10.43, 7.388], [-6.593, 6.308, 7.6], [-2.237, 6.17, 7.732], [0.46, 3.059, 9.813], [-2.142, 4.367, 9.947], [0.631, 10.126, 9.882], [-4.975, 5.891, 9.942], [3.311, 8.757, 9.908], [-0.756, 7.212, 9.952], [-2.087, 11.303, 9.948], [-3.552, 8.621, 9.992], [1.971, 5.828, 9.979], [1.327, 7.921, 11.483], [-5.634, 7.919, 11.478], [-6.998, 5.093, 11.488], [-4.249, 10.737, 11.474], [-1.458, 9.282, 11.486], [-2.862, 6.546, 11.486], [-0.064, 5.2, 11.516], [-4.283, 3.83, 11.514], [-1.455, 2.37, 11.606], [0.615, 3.079, 13.062], [-2.163, 4.475, 13.064], [0.604, 10.008, 13.062], [-3.547, 8.621, 13.044], [3.378, 8.616, 13.079], [-0.774, 7.236, 13.073], [-2.166, 11.387, 13.086], [-4.938, 5.855, 13.088], [1.996, 5.855, 13.086], [1.299, 7.929, 14.687], [-2.854, 6.545, 14.685], [-7.009, 5.159, 14.696], [-0.086, 5.16, 14.697], [-5.625, 7.927, 14.689], [-4.242, 10.696, 14.693], [-1.472, 9.312, 14.691], [-4.241, 3.774, 14.694], [-1.472, 2.392, 14.714], [-3.548, 8.62, 16.295], [-0.783, 7.239, 16.295], [1.993, 5.851, 16.298], [-4.933, 5.853, 16.298], [-2.166, 4.471, 16.291], [0.608, 3.083, 16.29], [-2.168, 11.385, 16.298], [0.6, 10.003, 16.297], [3.375, 8.615, 16.294], [-5.621, 7.932, 17.914], [-2.858, 6.551, 17.914], [-0.088, 5.162, 17.91], [-7.009, 5.154, 17.908], [-4.248, 3.774, 17.907], [-1.476, 2.387, 17.908], [-4.238, 10.692, 17.92], [-1.477, 9.311, 17.921], [1.293, 7.924, 17.906]]}}, {"contact_face": "(110)", "contact_strains_percent": [3.6, -2.3], "area_angstrom2": 86.3, "formula": "As42Ga20In20W72", "electron_barrier_eV": -0.13, "hole_barrier_eV": 0.65, "interface_energy_J_per_m2": 1.99, "depth_of_the_deepest_atom_whose_bonding_differs_from_the_bulks_angstrom": 4.4, "k_mesh": [4, 4, 1], "largest_force_eV_per_angstrom": 0.26, "relaxation_settled": true, "thickest_mixed_layer_angstrom": 0.0, "contact_atoms": 72, "contact_atoms_over_3.6_angstrom_from_the_semiconductors": 48, "structure_from_the_learned_potential": {"lattice_angstrom": [[4.154, 8.308, 0.0], [-8.308, 4.154, 0.0], [-1.406, 0.073, 36.749]], "species": ["W", "W", "W", "W", "W", "W", "W", "W", "W", "W", "W", "W", "W", "W", "W", "W", "W", "W", "W", "W", "W", "W", "W", "W", "As", "As", "As", "As", "As", "Ga", "Ga", "In", "In", "In", "In", "As", "As", "As", "As", "In", "Ga", "Ga", "Ga", "Ga", "Ga", "As", "As", "As", "As", "As", "As", "In", "In", "In", "In", "In", "As", "As", "As", "As", "As", "Ga", "Ga", "Ga", "Ga", "Ga", "As", "As", "As", "As", "As", "In", "In", "In", "In", "In", "As", "As", "As", "As", "As", "Ga", "Ga", "Ga", "Ga", "Ga", "As", "As", "As", "As", "As", "In", "In", "In", "In", "In", "Ga", "Ga", "Ga", "As", "As", "As", "As", "As", "As", "As", "W", "W", "W", "W", "W", "W", "W", "W", "W", "W", "W", "W", "W", "W", "W", "W", "W", "W", "W", "W", "W", "W", "W", "W", "W", "W", "W", "W", "W", "W", "W", "W", "W", "W", "W", "W", "W", "W", "W", "W", "W", "W", "W", "W", "W", "W", "W", "W"], "cartesian_positions_angstrom": [[-0.712, 6.627, -15.94], [-3.498, 8.013, -15.929], [-0.39, 3.843, -15.902], [-0.059, 1.08, -15.9], [-3.846, 10.762, -15.901], [-1.084, 9.407, -15.894], [-3.173, 5.237, -15.903], [2.024, 5.239, -15.901], [1.691, 8.022, -15.883], [-5.929, 6.629, -15.876], [-2.819, 2.477, -15.856], [-5.593, 3.85, -15.868], [-1.736, 4.635, -13.767], [-2.098, 7.298, -13.751], [0.946, 3.128, -13.708], [0.278, 8.669, -13.695], [3.09, 7.3, -13.721], [-4.527, 5.972, -13.714], [-6.971, 4.534, -13.688], [-4.926, 8.712, -13.659], [0.651, 5.932, -13.672], [-2.496, 10.017, -13.648], [-1.457, 1.788, -13.593], [-4.196, 3.166, -13.585], [1.825, 8.228, -11.681], [-3.355, 8.141, -11.703], [-2.396, 3.39, -11.718], [1.723, 4.499, -11.698], [-5.335, 4.616, -11.676], [0.205, 1.503, -11.514], [-3.601, 11.198, -11.503], [-1.228, 6.057, -11.27], [-0.925, 9.827, -11.259], [-5.597, 6.709, -10.05], [-2.172, 1.908, -9.536], [-3.78, 10.466, -8.855], [0.277, 2.03, -8.722], [-0.316, 6.236, -8.722], [-0.432, 10.338, -8.646], [2.076, 6.287, -9.656], [-4.225, 4.274, -7.29], [-4.075, 8.285, -7.314], [0.044, -0.06, -7.331], [-0.034, 4.154, -7.323], [-0.111, 8.294, -7.281], [-3.574, 6.249, -8.587], [-6.253, 4.159, -5.909], [2.092, 4.182, -5.999], [2.058, 8.298, -6.005], [-2.105, 4.112, -5.951], [-2.094, 8.326, -5.86], [-2.077, 10.385, -4.323], [-6.231, 6.231, -4.323], [2.077, 6.231, -4.323], [-2.077, 2.077, -4.323], [-2.077, 6.231, -4.323], [-4.154, 2.077, -2.726], [-4.154, 6.231, -2.726], [-4.154, 10.385, -2.726], [0.0, 2.077, -2.726], [0.0, 6.231, -2.726], [-4.154, 4.154, -1.363], [-4.154, 8.308, -1.363], [0.0, 0.0, -1.363], [0.0, 4.154, -1.363], [0.0, 8.308, -1.363], [-6.231, 4.154, 0.0], [2.077, 4.154, 0.0], [2.077, 8.308, 0.0], [-2.077, 4.154, 0.0], [-2.077, 8.308, 0.0], [-2.077, 10.385, 1.597], [-6.231, 6.231, 1.597], [2.077, 6.231, 1.597], [-2.077, 2.077, 1.597], [-2.077, 6.231, 1.597], [-4.154, 2.077, 3.195], [-4.154, 6.231, 3.195], [-4.154, 10.385, 3.195], [0.0, 2.077, 3.195], [0.0, 6.231, 3.195], [-4.154, 4.154, 4.557], [-4.154, 8.308, 4.557], [0.0, 0.0, 4.557], [0.0, 4.154, 4.557], [0.0, 8.308, 4.557], [-6.262, 4.123, 5.966], [2.062, 4.073, 5.905], [2.12, 8.379, 5.929], [-2.086, 4.135, 5.941], [-2.064, 8.293, 5.967], [-5.477, 6.18, 7.396], [2.274, 6.211, 7.326], [-2.733, 10.353, 7.477], [-2.622, 6.211, 7.506], [-1.809, 2.102, 7.604], [-4.753, 9.653, 9.56], [-0.4, 2.85, 9.758], [1.18, 6.796, 9.722], [-1.002, 5.439, 9.851], [0.987, 9.358, 9.886], [-2.95, 7.9, 9.926], [-3.568, 4.144, 9.927], [3.839, 8.2, 9.925], [-1.758, 10.956, 9.934], [-5.975, 6.371, 10.044], [-4.881, 8.081, 11.798], [-4.201, 2.483, 11.861], [-1.428, 1.194, 11.882], [-6.945, 3.993, 11.875], [-1.802, 3.948, 11.92], [3.042, 6.669, 11.92], [-2.462, 9.482, 11.929], [-2.106, 6.693, 11.939], [-4.546, 5.341, 11.946], [0.639, 5.315, 11.994], [0.293, 8.051, 12.016], [0.943, 2.612, 12.062], [-3.868, 10.17, 14.121], [-3.181, 4.613, 14.143], [-3.533, 7.401, 14.143], [-5.598, 3.244, 14.14], [1.681, 7.407, 14.159], [-1.108, 8.78, 14.155], [-2.833, 1.856, 14.157], [-0.064, 0.463, 14.154], [2.03, 4.629, 14.165], [-5.951, 6.017, 14.178], [-0.75, 5.992, 14.176], [-0.432, 3.235, 14.202], [-2.488, 9.472, 16.381], [-4.566, 5.315, 16.39], [-6.989, 3.926, 16.379], [3.057, 6.702, 16.389], [-4.906, 8.091, 16.376], [0.973, 2.541, 16.396], [-1.452, 1.156, 16.389], [0.28, 8.085, 16.391], [0.634, 5.319, 16.386], [-1.802, 3.93, 16.394], [-4.223, 2.546, 16.379], [-2.146, 6.702, 16.385], [-3.87, 10.166, 18.624], [-5.955, 6.002, 18.622], [-0.066, 0.47, 18.636], [1.666, 7.39, 18.619], [2.01, 4.618, 18.618], [-0.413, 3.235, 18.623], [-2.839, 1.851, 18.633], [-1.102, 8.788, 18.622], [-0.756, 6.008, 18.626], [-3.188, 4.615, 18.617], [-5.604, 3.238, 18.628], [-3.528, 7.392, 18.618]]}, "structure_relaxed_in_r2scan": {"lattice_angstrom": [[4.154, 8.308, 0.0], [-8.308, 4.154, 0.0], [-1.444, 0.043, 36.876]], "species": ["W", "W", "W", "W", "W", "W", "W", "W", "W", "W", "W", "W", "W", "W", "W", "W", "W", "W", "W", "W", "W", "W", "W", "W", "As", "As", "As", "As", "As", "Ga", "Ga", "In", "In", "In", "In", "As", "As", "As", "As", "In", "Ga", "Ga", "Ga", "Ga", "Ga", "As", "As", "As", "As", "As", "As", "In", "In", "In", "In", "In", "As", "As", "As", "As", "As", "Ga", "Ga", "Ga", "Ga", "Ga", "As", "As", "As", "As", "As", "In", "In", "In", "In", "In", "As", "As", "As", "As", "As", "Ga", "Ga", "Ga", "Ga", "Ga", "As", "As", "As", "As", "As", "In", "In", "In", "In", "In", "Ga", "Ga", "Ga", "As", "As", "As", "As", "As", "As", "As", "W", "W", "W", "W", "W", "W", "W", "W", "W", "W", "W", "W", "W", "W", "W", "W", "W", "W", "W", "W", "W", "W", "W", "W", "W", "W", "W", "W", "W", "W", "W", "W", "W", "W", "W", "W", "W", "W", "W", "W", "W", "W", "W", "W", "W", "W", "W", "W"], "cartesian_positions_angstrom": [[-0.671, 6.653, -16.013], [-3.464, 8.043, -15.999], [-0.346, 3.865, -15.998], [-0.028, 1.086, -16.017], [-3.809, 10.787, -15.998], [-1.044, 9.425, -16.001], [-3.121, 5.273, -16.011], [2.068, 5.272, -15.974], [1.724, 8.026, -15.999], [-5.889, 6.658, -15.985], [-2.787, 2.497, -15.986], [-5.543, 3.875, -16.004], [-1.705, 4.647, -13.867], [-2.056, 7.335, -13.814], [0.993, 3.122, -13.816], [0.323, 8.709, -13.802], [3.135, 7.352, -13.77], [-4.475, 5.998, -13.825], [-6.912, 4.555, -13.854], [-4.89, 8.729, -13.731], [0.706, 5.926, -13.747], [-2.431, 10.059, -13.79], [-1.418, 1.825, -13.819], [-4.16, 3.236, -13.726], [1.545, 7.838, -11.787], [-3.479, 7.811, -11.78], [-2.314, 3.315, -11.852], [1.748, 4.406, -11.741], [-5.328, 4.679, -11.824], [-0.054, 0.888, -11.719], [-3.683, 10.772, -11.603], [-1.15, 5.974, -11.35], [-0.92, 9.94, -11.357], [-6.086, 6.486, -9.942], [-1.816, 1.669, -9.81], [-3.851, 10.433, -8.856], [0.191, 2.17, -8.284], [-0.375, 6.162, -8.7], [-0.066, 10.278, -8.806], [2.014, 6.159, -9.625], [-4.195, 4.229, -7.408], [-4.089, 8.27, -7.388], [0.031, -0.088, -7.246], [-0.062, 4.237, -7.09], [-0.112, 8.285, -7.346], [-3.788, 6.249, -8.767], [-6.2, 4.128, -5.919], [2.134, 4.198, -5.934], [2.02, 8.286, -5.975], [-2.185, 4.14, -5.891], [-2.103, 8.322, -5.9], [-2.077, 10.385, -4.323], [-6.231, 6.231, -4.323], [2.077, 6.231, -4.323], [-2.077, 2.077, -4.323], [-2.077, 6.231, -4.323], [-4.154, 2.077, -2.726], [-4.154, 6.231, -2.726], [-4.154, 10.385, -2.726], [0.0, 2.077, -2.726], [0.0, 6.231, -2.726], [-4.154, 4.154, -1.363], [-4.154, 8.308, -1.363], [0.0, 0.0, -1.363], [0.0, 4.154, -1.363], [0.0, 8.308, -1.363], [-6.231, 4.154, 0.0], [2.077, 4.154, 0.0], [2.077, 8.308, 0.0], [-2.077, 4.154, 0.0], [-2.077, 8.308, 0.0], [-2.077, 10.385, 1.597], [-6.231, 6.231, 1.597], [2.077, 6.231, 1.597], [-2.077, 2.077, 1.597], [-2.077, 6.231, 1.597], [-4.154, 2.077, 3.195], [-4.154, 6.231, 3.195], [-4.154, 10.385, 3.195], [0.0, 2.077, 3.195], [0.0, 6.231, 3.195], [-4.154, 4.154, 4.557], [-4.154, 8.308, 4.557], [0.0, 0.0, 4.557], [0.0, 4.154, 4.557], [0.0, 8.308, 4.557], [-6.272, 4.112, 5.97], [2.057, 4.088, 5.906], [2.114, 8.378, 5.938], [-2.068, 4.142, 5.909], [-2.066, 8.294, 5.963], [-5.475, 6.185, 7.396], [2.176, 6.213, 7.392], [-2.778, 10.331, 7.489], [-2.652, 6.192, 7.48], [-1.679, 2.142, 7.582], [-4.698, 9.638, 9.646], [-0.469, 2.774, 9.859], [1.239, 6.761, 9.829], [-0.983, 5.449, 9.899], [0.973, 9.352, 9.952], [-2.866, 7.909, 9.947], [-3.624, 4.144, 9.954], [3.851, 8.211, 9.985], [-1.751, 11.023, 9.957], [-5.964, 6.42, 10.045], [-4.872, 8.086, 11.875], [-4.206, 2.471, 11.96], [-1.437, 1.158, 11.967], [-6.959, 3.95, 11.962], [-1.827, 3.944, 11.952], [3.035, 6.649, 11.985], [-2.443, 9.496, 12.002], [-2.12, 6.706, 11.983], [-4.578, 5.335, 11.984], [0.625, 5.302, 12.044], [0.283, 8.038, 12.07], [0.972, 2.606, 12.084], [-3.866, 10.169, 14.181], [-3.182, 4.613, 14.187], [-3.525, 7.389, 14.176], [-5.588, 3.249, 14.188], [1.669, 7.387, 14.206], [-1.109, 8.766, 14.2], [-2.832, 1.846, 14.192], [-0.058, 0.461, 14.197], [2.029, 4.617, 14.2], [-5.947, 6.018, 14.209], [-0.75, 5.977, 14.21], [-0.436, 3.224, 14.219], [-2.494, 9.46, 16.412], [-4.561, 5.315, 16.424], [-6.981, 3.923, 16.412], [3.058, 6.695, 16.426], [-4.907, 8.079, 16.413], [0.973, 2.536, 16.422], [-1.449, 1.146, 16.426], [0.278, 8.069, 16.42], [0.634, 5.302, 16.414], [-1.802, 3.924, 16.433], [-4.221, 2.537, 16.411], [-2.144, 6.691, 16.417], [-3.87, 10.154, 18.647], [-5.948, 6.003, 18.655], [-0.063, 0.464, 18.654], [1.665, 7.371, 18.649], [2.013, 4.612, 18.651], [-0.414, 3.227, 18.656], [-2.84, 1.844, 18.651], [-1.103, 8.774, 18.649], [-0.76, 5.992, 18.662], [-3.183, 4.613, 18.65], [-5.604, 3.227, 18.644], [-3.523, 7.387, 18.657]]}}, {"contact_face": "(110)", "contact_strains_percent": [1.5, -4.3], "area_angstrom2": 103.5, "formula": "As54Ga24In27W90", "electron_barrier_eV": -0.2, "hole_barrier_eV": 0.72, "interface_energy_J_per_m2": 2.03, "rough_electron_barriers_at_the_semiconductors_upper_and_lower_faces_from_the_field_in_its_middle_eV": [0.04, -0.45], "k_mesh": [4, 2, 1], "largest_force_eV_per_angstrom": 0.025, "relaxation_settled": true, "thickest_mixed_layer_angstrom": 0.0, "contact_atoms": 90, "contact_atoms_over_3.6_angstrom_from_the_semiconductors": 60, "structure_from_the_learned_potential": {"lattice_angstrom": [[-8.308, 0.0, 0.0], [-4.154, -12.462, 0.0], [-0.221, -3.617, 38.747]], "species": ["W", "W", "W", "W", "W", "W", "W", "W", "W", "W", "W", "W", "W", "W", "W", "W", "W", "W", "W", "W", "W", "W", "W", "W", "W", "W", "W", "W", "W", "W", "As", "As", "As", "As", "As", "As", "In", "In", "In", "In", "In", "In", "As", "As", "As", "As", "As", "As", "In", "In", "Ga", "Ga", "Ga", "Ga", "Ga", "Ga", "As", "As", "As", "As", "As", "As", "In", "In", "In", "In", "In", "In", "As", "As", "As", "As", "As", "As", "Ga", "Ga", "Ga", "Ga", "Ga", "Ga", "As", "As", "As", "As", "As", "As", "In", "In", "In", "In", "In", "In", "As", "As", "As", "As", "As", "As", "Ga", "Ga", "Ga", "Ga", "Ga", "Ga", "As", "As", "As", "As", "As", "As", "In", "In", "In", "In", "In", "In", "As", "As", "As", "As", "As", "As", "Ga", "Ga", "Ga", "In", "Ga", "Ga", "Ga", "As", "As", "As", "As", "As", "As", "W", "W", "W", "W", "W", "W", "W", "W", "W", "W", "W", "W", "W", "W", "W", "W", "W", "W", "W", "W", "W", "W", "W", "W", "W", "W", "W", "W", "W", "W", "W", "W", "W", "W", "W", "W", "W", "W", "W", "W", "W", "W", "W", "W", "W", "W", "W", "W", "W", "W", "W", "W", "W", "W", "W", "W", "W", "W", "W", "W"], "cartesian_positions_angstrom": [[-4.407, -11.875, -16.054], [-3.806, -5.215, -16.076], [-5.22, -9.37, -16.064], [-2.992, -7.703, -16.064], [-2.456, -1.058, -16.031], [-1.615, -3.539, -16.064], [-8.252, -8.53, -16.055], [-7.716, -1.898, -16.044], [-4.678, -2.701, -16.058], [-7.452, -11.052, -16.038], [-9.073, -6.03, -16.045], [-6.031, -6.878, -16.028], [-6.867, -4.398, -16.056], [-10.485, -10.198, -16.041], [-5.507, -0.221, -16.011], [-11.204, -12.299, -13.813], [-5.299, -4.791, -13.837], [-9.746, -8.071, -13.874], [-0.954, -1.493, -13.712], [-3.183, -3.14, -13.859], [-3.707, -9.793, -13.823], [-4.524, -7.278, -13.8], [-6.766, -8.994, -13.842], [-5.909, -11.422, -13.818], [-2.273, -5.612, -13.785], [-8.394, -3.972, -13.84], [-8.981, -10.585, -13.763], [-3.965, -0.657, -13.663], [-7.526, -6.471, -13.69], [-6.223, -2.338, -13.795], [-10.457, -9.343, -11.856], [-9.603, -12.109, -11.761], [-6.874, -4.532, -11.84], [-2.236, -0.346, -11.718], [-1.696, -3.618, -11.87], [-6.128, -7.727, -11.729], [-3.828, -5.782, -11.412], [-9.255, -6.734, -11.359], [-7.613, -1.472, -11.368], [-4.655, -2.628, -11.394], [-5.219, -10.264, -11.305], [-10.126, -10.528, -9.508], [-4.274, -10.424, -8.748], [-7.745, -10.368, -8.707], [-3.974, -6.161, -8.708], [-7.909, -2.014, -8.712], [-4.479, -2.078, -8.709], [-8.847, -6.336, -8.676], [-6.438, -6.173, -9.482], [-2.042, -2.004, -9.502], [-8.311, -8.435, -7.275], [-8.368, -4.175, -7.352], [-4.158, -8.332, -7.344], [-4.198, -4.116, -7.3], [-4.102, 0.126, -7.299], [0.025, 0.015, -7.273], [-10.404, -8.332, -5.941], [-2.112, -4.123, -5.953], [-6.218, -8.277, -5.944], [-6.284, -4.18, -5.961], [-6.19, 0.022, -5.939], [-2.046, -0.036, -5.926], [-10.385, -10.385, -4.323], [-2.077, -6.231, -4.323], [-6.231, -10.385, -4.323], [-6.231, -6.231, -4.323], [-6.231, -2.077, -4.323], [-2.077, -2.077, -4.323], [-8.308, -10.385, -2.726], [-8.308, -6.231, -2.726], [-4.154, -10.385, -2.726], [-4.154, -6.231, -2.726], [-4.154, -2.077, -2.726], [-8.308, -2.077, -2.726], [-8.308, -8.308, -1.363], [-8.308, -4.154, -1.363], [-4.154, -8.308, -1.363], [-4.154, -4.154, -1.363], [-4.154, 0.0, -1.363], [0.0, 0.0, -1.363], [-10.385, -8.308, 0.0], [-2.077, -4.154, 0.0], [-6.231, -8.308, 0.0], [-6.231, -4.154, 0.0], [-6.231, 0.0, 0.0], [-2.077, 0.0, 0.0], [-10.385, -10.385, 1.597], [-2.077, -6.231, 1.597], [-6.231, -10.385, 1.597], [-6.231, -6.231, 1.597], [-6.231, -2.077, 1.597], [-2.077, -2.077, 1.597], [-8.308, -10.385, 3.195], [-8.308, -6.231, 3.195], [-4.154, -10.385, 3.195], [-4.154, -6.231, 3.195], [-4.154, -2.077, 3.195], [-8.308, -2.077, 3.195], [-8.308, -8.308, 4.557], [-8.308, -4.154, 4.557], [-4.154, -8.308, 4.557], [-4.154, -4.154, 4.557], [-4.154, 0.0, 4.557], [0.0, 0.0, 4.557], [-10.386, -8.347, 5.88], [-2.064, -4.164, 5.986], [-6.218, -8.265, 5.954], [-6.243, -4.191, 5.981], [-6.236, 0.058, 5.856], [-2.081, -0.054, 5.934], [-6.322, -1.999, 7.402], [-10.325, -6.32, 7.488], [-6.226, -10.4, 7.476], [-10.385, -10.384, 7.533], [-1.94, -2.094, 7.625], [-6.319, -6.235, 7.679], [-4.242, -1.826, 8.955], [-4.168, -10.967, 9.026], [-8.277, -9.835, 9.042], [-4.046, -6.464, 9.133], [-8.427, -6.144, 9.303], [-8.17, -2.213, 9.292], [-8.352, -12.039, 9.833], [-4.155, -8.772, 9.857], [-8.34, -4.187, 10.887], [-5.237, -2.583, 11.24], [-8.37, -7.402, 11.404], [-8.208, -1.02, 11.441], [-3.269, -5.972, 11.462], [-2.354, -3.34, 11.592], [-6.058, -5.308, 11.629], [-10.668, -8.762, 11.639], [-10.095, -11.952, 11.725], [-5.845, -8.875, 11.712], [-6.766, -12.26, 11.766], [-8.761, -3.027, 13.55], [-7.912, -5.499, 13.573], [-6.506, -1.371, 13.619], [-10.154, -7.133, 13.631], [-3.447, -2.17, 13.636], [-6.273, -10.502, 13.65], [-9.329, -9.677, 13.63], [-4.064, -8.838, 13.645], [-4.907, -6.35, 13.67], [-11.561, -11.322, 13.696], [-7.16, -8.024, 13.697], [-8.464, -12.15, 13.707], [-1.208, -0.512, 13.711], [-2.68, -4.713, 13.736], [-5.685, -3.816, 13.743], [-1.96, -2.6, 15.888], [-7.24, -3.434, 15.89], [-10.823, -9.242, 15.895], [-6.42, -5.928, 15.898], [-9.441, -5.087, 15.896], [-10.016, -11.736, 15.914], [-5.01, -1.755, 15.915], [-8.633, -7.581, 15.912], [-3.365, -6.768, 15.914], [-8.05, -0.952, 15.922], [-5.583, -8.421, 15.921], [-7.791, -10.08, 15.922], [-4.745, -10.903, 15.93], [-4.19, -4.258, 15.928], [-2.792, -0.108, 15.94], [-8.483, -12.154, 18.181], [-6.545, -1.356, 18.17], [-8.76, -3.018, 18.17], [-7.099, -7.996, 18.174], [-9.314, -9.663, 18.17], [-11.527, -11.319, 18.174], [-1.282, -0.528, 18.178], [-3.498, -2.186, 18.176], [-5.717, -3.848, 18.171], [-7.929, -5.504, 18.168], [-10.146, -7.168, 18.163], [-4.052, -8.829, 18.174], [-6.267, -10.492, 18.175], [-2.665, -4.673, 18.169], [-4.885, -6.337, 18.173], [-10.006, -11.739, 20.44], [-8.07, -0.941, 20.438], [-1.981, -2.605, 20.444], [-8.621, -7.583, 20.43], [-10.835, -9.242, 20.438], [-4.743, -10.908, 20.437], [-2.807, -0.108, 20.444], [-5.026, -1.773, 20.443], [-7.24, -3.43, 20.445], [-9.455, -5.093, 20.437], [-3.36, -6.746, 20.433], [-5.576, -8.417, 20.437], [-7.788, -10.076, 20.438], [-4.195, -4.26, 20.442], [-6.407, -5.919, 20.448]]}, "structure_relaxed_in_r2scan": {"lattice_angstrom": [[-8.308, 0.0, 0.0], [-4.154, -12.462, 0.0], [-0.203, -3.637, 38.807]], "species": ["W", "W", "W", "W", "W", "W", "W", "W", "W", "W", "W", "W", "W", "W", "W", "W", "W", "W", "W", "W", "W", "W", "W", "W", "W", "W", "W", "W", "W", "W", "As", "As", "As", "As", "As", "As", "In", "In", "In", "In", "In", "In", "As", "As", "As", "As", "As", "As", "In", "In", "Ga", "Ga", "Ga", "Ga", "Ga", "Ga", "As", "As", "As", "As", "As", "As", "In", "In", "In", "In", "In", "In", "As", "As", "As", "As", "As", "As", "Ga", "Ga", "Ga", "Ga", "Ga", "Ga", "As", "As", "As", "As", "As", "As", "In", "In", "In", "In", "In", "In", "As", "As", "As", "As", "As", "As", "Ga", "Ga", "Ga", "Ga", "Ga", "Ga", "As", "As", "As", "As", "As", "As", "In", "In", "In", "In", "In", "In", "As", "As", "As", "As", "As", "As", "Ga", "Ga", "Ga", "In", "Ga", "Ga", "Ga", "As", "As", "As", "As", "As", "As", "W", "W", "W", "W", "W", "W", "W", "W", "W", "W", "W", "W", "W", "W", "W", "W", "W", "W", "W", "W", "W", "W", "W", "W", "W", "W", "W", "W", "W", "W", "W", "W", "W", "W", "W", "W", "W", "W", "W", "W", "W", "W", "W", "W", "W", "W", "W", "W", "W", "W", "W", "W", "W", "W", "W", "W", "W", "W", "W", "W"], "cartesian_positions_angstrom": [[-4.419, -11.842, -16.109], [-3.804, -5.18, -16.106], [-5.231, -9.342, -16.102], [-3.002, -7.681, -16.107], [-2.47, -1.039, -16.072], [-1.622, -3.509, -16.096], [-8.255, -8.501, -16.097], [-7.721, -1.878, -16.088], [-4.689, -2.68, -16.083], [-7.462, -11.023, -16.09], [-9.078, -5.996, -16.084], [-6.035, -6.84, -16.074], [-6.872, -4.367, -16.088], [-10.495, -10.17, -16.089], [-5.519, -0.196, -16.078], [-11.208, -12.264, -13.884], [-5.332, -4.754, -13.857], [-9.762, -8.067, -13.903], [-0.94, -1.435, -13.808], [-3.169, -3.119, -13.861], [-3.71, -9.769, -13.841], [-4.537, -7.258, -13.856], [-6.773, -8.971, -13.878], [-5.903, -11.386, -13.863], [-2.303, -5.609, -13.868], [-8.407, -3.936, -13.806], [-8.975, -10.547, -13.861], [-3.954, -0.594, -13.728], [-7.546, -6.462, -13.774], [-6.206, -2.291, -13.862], [-10.481, -9.292, -11.854], [-9.674, -12.05, -11.83], [-6.859, -4.551, -11.834], [-2.222, -0.373, -11.759], [-1.76, -3.705, -11.832], [-6.111, -7.718, -11.763], [-3.834, -5.776, -11.473], [-9.229, -6.676, -11.406], [-7.625, -1.583, -11.446], [-4.683, -2.518, -11.453], [-5.225, -10.284, -11.338], [-10.136, -10.503, -9.522], [-4.304, -10.438, -8.755], [-7.754, -10.363, -8.694], [-3.963, -6.154, -8.741], [-7.905, -2.041, -8.706], [-4.481, -2.075, -8.71], [-8.853, -6.335, -8.665], [-6.44, -6.21, -9.51], [-2.036, -2.023, -9.542], [-8.318, -8.424, -7.27], [-8.368, -4.174, -7.344], [-4.166, -8.327, -7.363], [-4.196, -4.118, -7.306], [-4.094, 0.107, -7.311], [0.026, -0.011, -7.282], [-10.417, -8.329, -5.935], [-2.114, -4.132, -5.937], [-6.218, -8.282, -5.934], [-6.28, -4.176, -5.947], [-6.187, 0.019, -5.936], [-2.042, -0.029, -5.915], [-10.385, -10.385, -4.323], [-2.077, -6.231, -4.323], [-6.231, -10.385, -4.323], [-6.231, -6.231, -4.323], [-6.231, -2.077, -4.323], [-2.077, -2.077, -4.323], [-8.308, -10.385, -2.726], [-8.308, -6.231, -2.726], [-4.154, -10.385, -2.726], [-4.154, -6.231, -2.726], [-4.154, -2.077, -2.726], [-8.308, -2.077, -2.726], [-8.308, -8.308, -1.363], [-8.308, -4.154, -1.363], [-4.154, -8.308, -1.363], [-4.154, -4.154, -1.363], [-4.154, 0.0, -1.363], [0.0, 0.0, -1.363], [-10.385, -8.308, 0.0], [-2.077, -4.154, 0.0], [-6.231, -8.308, 0.0], [-6.231, -4.154, 0.0], [-6.231, 0.0, 0.0], [-2.077, 0.0, 0.0], [-10.385, -10.385, 1.597], [-2.077, -6.231, 1.597], [-6.231, -10.385, 1.597], [-6.231, -6.231, 1.597], [-6.231, -2.077, 1.597], [-2.077, -2.077, 1.597], [-8.308, -10.385, 3.195], [-8.308, -6.231, 3.195], [-4.154, -10.385, 3.195], [-4.154, -6.231, 3.195], [-4.154, -2.077, 3.195], [-8.308, -2.077, 3.195], [-8.308, -8.308, 4.557], [-8.308, -4.154, 4.557], [-4.154, -8.308, 4.557], [-4.154, -4.154, 4.557], [-4.154, 0.0, 4.557], [0.0, 0.0, 4.557], [-10.386, -8.335, 5.873], [-2.062, -4.162, 5.976], [-6.215, -8.241, 5.931], [-6.246, -4.19, 5.978], [-6.239, 0.047, 5.854], [-2.085, -0.057, 5.913], [-6.35, -2.008, 7.428], [-10.301, -6.311, 7.507], [-6.233, -10.386, 7.434], [-10.388, -10.382, 7.521], [-1.963, -2.093, 7.633], [-6.274, -6.23, 7.708], [-4.264, -1.846, 8.956], [-4.191, -10.956, 8.977], [-8.274, -9.836, 8.995], [-3.999, -6.434, 9.176], [-8.392, -6.19, 9.337], [-8.209, -2.18, 9.327], [-8.303, -12.04, 9.788], [-4.181, -8.768, 9.816], [-8.345, -4.195, 10.888], [-5.22, -2.54, 11.282], [-8.467, -7.353, 11.517], [-8.179, -1.074, 11.533], [-3.195, -5.966, 11.5], [-2.348, -3.328, 11.608], [-6.052, -5.258, 11.627], [-10.715, -8.889, 11.675], [-10.081, -11.963, 11.69], [-5.793, -8.742, 11.725], [-6.743, -12.242, 11.733], [-8.744, -3.026, 13.55], [-7.922, -5.484, 13.57], [-6.5, -1.359, 13.64], [-10.157, -7.138, 13.638], [-3.441, -2.173, 13.633], [-6.257, -10.486, 13.661], [-9.299, -9.658, 13.663], [-4.082, -8.834, 13.671], [-4.909, -6.336, 13.641], [-11.541, -11.316, 13.678], [-7.148, -8.034, 13.715], [-8.434, -12.138, 13.684], [-1.216, -0.479, 13.708], [-2.682, -4.701, 13.751], [-5.676, -3.809, 13.75], [-1.951, -2.586, 15.897], [-7.233, -3.431, 15.9], [-10.819, -9.245, 15.907], [-6.412, -5.92, 15.898], [-9.432, -5.075, 15.908], [-10.005, -11.724, 15.912], [-5.0, -1.735, 15.923], [-8.634, -7.571, 15.914], [-3.362, -6.772, 15.925], [-8.037, -0.939, 15.914], [-5.575, -8.401, 15.93], [-7.777, -10.08, 15.935], [-4.742, -10.89, 15.937], [-4.181, -4.251, 15.925], [-2.786, -0.108, 15.936], [-8.47, -12.148, 18.189], [-6.535, -1.346, 18.175], [-8.754, -3.008, 18.179], [-7.089, -7.989, 18.186], [-9.304, -9.654, 18.18], [-11.517, -11.314, 18.178], [-1.27, -0.518, 18.186], [-3.489, -2.179, 18.18], [-5.709, -3.838, 18.181], [-7.92, -5.498, 18.181], [-10.138, -7.16, 18.175], [-4.044, -8.824, 18.191], [-6.257, -10.485, 18.184], [-2.657, -4.665, 18.18], [-4.876, -6.325, 18.175], [-9.995, -11.729, 20.449], [-8.056, -0.933, 20.444], [-1.968, -2.599, 20.451], [-8.61, -7.575, 20.452], [-10.823, -9.233, 20.452], [-4.734, -10.9, 20.45], [-2.792, -0.1, 20.457], [-5.011, -1.764, 20.453], [-7.23, -3.427, 20.449], [-9.446, -5.087, 20.444], [-3.35, -6.74, 20.448], [-5.566, -8.402, 20.455], [-7.78, -10.064, 20.452], [-4.185, -4.257, 20.452], [-6.397, -5.913, 20.462]]}}, {"contact_face": "(110)", "contact_strains_percent": [1.5, -4.3], "area_angstrom2": 103.5, "formula": "As54Ga26In24W90", "electron_barrier_eV": -0.03, "hole_barrier_eV": 0.55, "interface_energy_J_per_m2": 2.05, "rough_electron_barriers_at_the_semiconductors_upper_and_lower_faces_from_the_field_in_its_middle_eV": [-0.16, 0.1], "k_mesh": [4, 2, 1], "largest_force_eV_per_angstrom": 0.053, "relaxation_settled": true, "thickest_mixed_layer_angstrom": 0.0, "contact_atoms": 90, "contact_atoms_over_3.6_angstrom_from_the_semiconductors": 60, "structure_from_the_learned_potential": {"lattice_angstrom": [[-8.308, 0.0, 0.0], [-4.154, -12.462, 0.0], [4.647, 5.16, 38.584]], "species": ["W", "W", "W", "W", "W", "W", "W", "W", "W", "W", "W", "W", "W", "W", "W", "W", "W", "W", "W", "W", "W", "W", "W", "W", "W", "W", "W", "W", "W", "W", "As", "As", "As", "As", "As", "As", "In", "Ga", "In", "In", "In", "As", "As", "As", "As", "As", "In", "In", "Ga", "Ga", "Ga", "Ga", "Ga", "Ga", "As", "As", "As", "As", "As", "As", "As", "In", "In", "In", "In", "In", "In", "As", "As", "As", "As", "As", "As", "Ga", "Ga", "Ga", "Ga", "Ga", "Ga", "As", "As", "As", "As", "As", "As", "In", "In", "In", "In", "In", "In", "As", "As", "As", "As", "As", "As", "Ga", "Ga", "Ga", "Ga", "Ga", "Ga", "As", "As", "As", "As", "As", "As", "In", "In", "In", "In", "In", "In", "As", "As", "As", "As", "As", "As", "Ga", "Ga", "Ga", "Ga", "Ga", "Ga", "Ga", "As", "As", "As", "As", "As", "As", "W", "W", "W", "W", "W", "W", "W", "W", "W", "W", "W", "W", "W", "W", "W", "W", "W", "W", "W", "W", "W", "W", "W", "W", "W", "W", "W", "W", "W", "W", "W", "W", "W", "W", "W", "W", "W", "W", "W", "W", "W", "W", "W", "W", "W", "W", "W", "W", "W", "W", "W", "W", "W", "W", "W", "W", "W", "W", "W", "W"], "cartesian_positions_angstrom": [[-3.977, -11.358, -15.85], [-1.767, -1.4, -15.828], [-5.679, -6.41, -15.817], [-2.872, -6.393, -15.808], [-3.729, -3.918, -15.81], [-8.434, -6.384, -15.797], [-6.767, -11.38, -15.817], [-4.542, -1.421, -15.81], [-10.347, -8.877, -15.796], [-9.523, -11.385, -15.798], [-7.295, -1.406, -15.788], [-7.589, -8.887, -15.799], [-4.815, -8.869, -15.803], [-6.507, -3.901, -15.779], [-9.253, -3.891, -15.773], [-4.884, -12.558, -13.642], [-4.718, -5.217, -13.651], [-11.32, -10.124, -13.582], [-2.735, -2.661, -13.595], [-10.471, -12.619, -13.536], [-3.838, -7.64, -13.528], [-9.364, -7.606, -13.547], [-8.553, -10.109, -13.545], [-6.633, -7.594, -13.524], [-8.293, -2.618, -13.523], [-5.509, -2.672, -13.508], [-7.478, -5.153, -13.499], [-5.779, -10.116, -13.569], [-7.724, -12.66, -13.558], [-1.962, -5.191, -13.499], [-3.842, -3.986, -11.683], [-10.001, -9.133, -11.583], [-1.711, -1.24, -11.704], [-5.197, -8.606, -11.57], [-7.202, -11.105, -11.67], [-6.874, -3.566, -11.466], [-3.313, -11.531, -11.059], [-1.11, -3.921, -11.345], [-5.286, -1.113, -10.975], [-6.605, -6.336, -10.733], [-2.132, -6.517, -10.666], [-8.78, -10.33, -8.633], [-4.301, -6.252, -9.043], [-8.433, -6.286, -8.786], [-4.276, -1.965, -8.62], [-3.882, -10.54, -8.614], [-1.82, -2.348, -9.249], [-6.321, -10.233, -9.309], [-8.403, -8.286, -7.286], [-8.224, -4.195, -7.321], [-4.164, -8.175, -7.419], [-4.193, -4.279, -7.434], [-4.165, 0.127, -7.236], [0.075, -0.102, -7.152], [-7.717, -2.047, -8.528], [-10.469, -8.272, -5.931], [-2.081, -4.16, -6.02], [-6.248, -8.308, -5.991], [-6.182, -4.206, -5.931], [-6.176, 0.01, -5.822], [-2.062, 0.005, -5.908], [-10.385, -10.385, -4.323], [-2.077, -6.231, -4.323], [-6.231, -10.385, -4.323], [-6.231, -6.231, -4.323], [-6.231, -2.077, -4.323], [-2.077, -2.077, -4.323], [-8.308, -10.385, -2.726], [-8.308, -6.231, -2.726], [-4.154, -10.385, -2.726], [-4.154, -6.231, -2.726], [-4.154, -2.077, -2.726], [-8.308, -2.077, -2.726], [-8.308, -8.308, -1.363], [-8.308, -4.154, -1.363], [-4.154, -8.308, -1.363], [-4.154, -4.154, -1.363], [-4.154, 0.0, -1.363], [0.0, 0.0, -1.363], [-10.385, -8.308, 0.0], [-2.077, -4.154, 0.0], [-6.231, -8.308, 0.0], [-6.231, -4.154, 0.0], [-6.231, 0.0, 0.0], [-2.077, 0.0, 0.0], [-10.385, -10.385, 1.597], [-2.077, -6.231, 1.597], [-6.231, -10.385, 1.597], [-6.231, -6.231, 1.597], [-6.231, -2.077, 1.597], [-2.077, -2.077, 1.597], [-8.308, -10.385, 3.195], [-8.308, -6.231, 3.195], [-4.154, -10.385, 3.195], [-4.154, -6.231, 3.195], [-4.154, -2.077, 3.195], [-8.308, -2.077, 3.195], [-8.308, -8.308, 4.557], [-8.308, -4.154, 4.557], [-4.154, -8.308, 4.557], [-4.154, -4.154, 4.557], [-4.154, 0.0, 4.557], [0.0, 0.0, 4.557], [-10.404, -8.329, 5.916], [-2.056, -4.139, 5.914], [-6.218, -8.294, 5.891], [-6.248, -4.18, 5.891], [-6.224, 0.007, 6.001], [-2.083, -0.016, 6.01], [-6.222, -2.145, 7.5], [-6.236, -10.321, 7.51], [-2.078, -6.231, 7.48], [-6.243, -6.239, 7.516], [-10.347, -10.347, 7.591], [-2.096, -2.13, 7.6], [-4.148, -5.659, 9.012], [-8.329, -6.817, 9.025], [-4.191, -10.215, 9.153], [-8.253, -2.309, 9.162], [-4.214, -2.216, 9.198], [-8.25, -10.277, 9.21], [-4.072, -7.873, 9.782], [-8.336, -4.628, 9.871], [-4.158, -0.019, 10.129], [-8.288, -9.155, 11.439], [-4.208, -3.305, 11.436], [-8.072, -1.808, 11.554], [-4.511, -10.522, 11.579], [-10.758, -7.831, 11.709], [-1.754, -4.606, 11.712], [-5.661, -7.811, 11.748], [-2.272, -0.193, 11.764], [-10.178, -12.262, 11.783], [-6.745, -4.788, 11.815], [-8.487, -3.724, 13.661], [-4.032, -8.718, 13.665], [-2.122, -6.214, 13.669], [-4.919, -6.211, 13.691], [-3.78, -1.216, 13.726], [-6.849, -8.756, 13.748], [-9.551, -8.749, 13.752], [-8.751, -11.199, 13.75], [-2.977, -3.676, 13.754], [-11.525, -11.187, 13.782], [-5.675, -3.66, 13.77], [-7.665, -6.232, 13.764], [-1.003, -1.252, 13.79], [-6.551, -1.251, 13.803], [-5.99, -11.187, 13.808], [-5.829, -7.457, 15.951], [-6.695, -4.975, 15.959], [-3.084, -7.466, 15.966], [-9.457, -4.962, 15.975], [-3.902, -4.971, 15.976], [-6.963, -12.448, 15.997], [-1.968, -2.476, 15.994], [-10.565, -9.956, 15.995], [-9.721, -12.447, 16.0], [-8.633, -7.463, 15.988], [-4.188, -12.448, 16.014], [-5.018, -9.942, 16.015], [-7.515, -2.49, 16.018], [-4.737, -2.471, 16.026], [-7.791, -9.956, 16.027], [-5.988, -11.201, 18.265], [-11.527, -11.202, 18.263], [-4.053, -8.705, 18.243], [-4.883, -6.215, 18.236], [-8.759, -11.2, 18.263], [-9.592, -8.704, 18.251], [-2.114, -6.216, 18.242], [-2.944, -3.729, 18.252], [-6.82, -8.705, 18.253], [-7.648, -6.22, 18.236], [-8.482, -3.728, 18.245], [-1.01, -1.232, 18.265], [-5.711, -3.73, 18.252], [-6.548, -1.233, 18.266], [-3.776, -1.234, 18.263], [-5.023, -9.954, 20.527], [-10.558, -9.957, 20.518], [-3.085, -7.463, 20.513], [-3.912, -4.971, 20.516], [-7.788, -9.955, 20.527], [-8.617, -7.462, 20.514], [-9.453, -4.968, 20.506], [-1.976, -2.479, 20.526], [-5.845, -7.464, 20.514], [-6.679, -4.972, 20.513], [-7.512, -2.479, 20.525], [-4.196, -12.447, 20.526], [-4.742, -2.479, 20.524], [-9.732, -12.447, 20.53], [-6.969, -12.445, 20.532]]}, "structure_relaxed_in_r2scan": {"lattice_angstrom": [[-8.308, 0.0, 0.0], [-4.154, -12.462, 0.0], [4.653, 5.151, 38.603]], "species": ["W", "W", "W", "W", "W", "W", "W", "W", "W", "W", "W", "W", "W", "W", "W", "W", "W", "W", "W", "W", "W", "W", "W", "W", "W", "W", "W", "W", "W", "W", "As", "As", "As", "As", "As", "As", "In", "Ga", "In", "In", "In", "As", "As", "As", "As", "As", "In", "In", "Ga", "Ga", "Ga", "Ga", "Ga", "Ga", "As", "As", "As", "As", "As", "As", "As", "In", "In", "In", "In", "In", "In", "As", "As", "As", "As", "As", "As", "Ga", "Ga", "Ga", "Ga", "Ga", "Ga", "As", "As", "As", "As", "As", "As", "In", "In", "In", "In", "In", "In", "As", "As", "As", "As", "As", "As", "Ga", "Ga", "Ga", "Ga", "Ga", "Ga", "As", "As", "As", "As", "As", "As", "In", "In", "In", "In", "In", "In", "As", "As", "As", "As", "As", "As", "Ga", "Ga", "Ga", "Ga", "Ga", "Ga", "Ga", "As", "As", "As", "As", "As", "As", "W", "W", "W", "W", "W", "W", "W", "W", "W", "W", "W", "W", "W", "W", "W", "W", "W", "W", "W", "W", "W", "W", "W", "W", "W", "W", "W", "W", "W", "W", "W", "W", "W", "W", "W", "W", "W", "W", "W", "W", "W", "W", "W", "W", "W", "W", "W", "W", "W", "W", "W", "W", "W", "W", "W", "W", "W", "W", "W", "W"], "cartesian_positions_angstrom": [[-3.974, -11.35, -15.85], [-1.777, -1.395, -15.849], [-5.676, -6.402, -15.833], [-2.873, -6.373, -15.839], [-3.726, -3.903, -15.825], [-8.436, -6.38, -15.809], [-6.759, -11.371, -15.832], [-4.55, -1.409, -15.831], [-10.354, -8.865, -15.812], [-9.523, -11.367, -15.827], [-7.301, -1.398, -15.82], [-7.582, -8.88, -15.814], [-4.81, -8.866, -15.815], [-6.505, -3.898, -15.796], [-9.254, -3.878, -15.791], [-4.882, -12.577, -13.656], [-4.709, -5.197, -13.653], [-11.304, -10.127, -13.581], [-2.746, -2.637, -13.604], [-10.474, -12.621, -13.549], [-3.847, -7.619, -13.586], [-9.374, -7.605, -13.567], [-8.554, -10.099, -13.589], [-6.625, -7.58, -13.54], [-8.301, -2.625, -13.557], [-5.524, -2.665, -13.551], [-7.474, -5.152, -13.517], [-5.789, -10.118, -13.568], [-7.729, -12.619, -13.597], [-1.962, -5.182, -13.511], [-3.817, -3.967, -11.664], [-9.935, -9.171, -11.571], [-1.746, -1.233, -11.697], [-5.099, -8.613, -11.586], [-7.222, -11.071, -11.656], [-6.868, -3.557, -11.48], [-3.419, -11.568, -11.125], [-1.111, -3.913, -11.368], [-5.233, -1.082, -11.022], [-6.588, -6.354, -10.769], [-2.097, -6.517, -10.716], [-8.815, -10.354, -8.557], [-4.282, -6.259, -9.058], [-8.418, -6.295, -8.798], [-4.297, -1.952, -8.629], [-3.882, -10.567, -8.642], [-1.825, -2.379, -9.245], [-6.362, -10.292, -9.244], [-8.399, -8.277, -7.277], [-8.219, -4.203, -7.354], [-4.156, -8.172, -7.433], [-4.201, -4.292, -7.444], [-4.169, 0.101, -7.199], [0.076, -0.107, -7.156], [-7.713, -2.03, -8.54], [-10.47, -8.276, -5.92], [-2.08, -4.159, -6.015], [-6.238, -8.312, -5.982], [-6.188, -4.199, -5.93], [-6.191, 0.008, -5.803], [-2.056, 0.0, -5.892], [-10.385, -10.385, -4.323], [-2.077, -6.231, -4.323], [-6.231, -10.385, -4.323], [-6.231, -6.231, -4.323], [-6.231, -2.077, -4.323], [-2.077, -2.077, -4.323], [-8.308, -10.385, -2.726], [-8.308, -6.231, -2.726], [-4.154, -10.385, -2.726], [-4.154, -6.231, -2.726], [-4.154, -2.077, -2.726], [-8.308, -2.077, -2.726], [-8.308, -8.308, -1.363], [-8.308, -4.154, -1.363], [-4.154, -8.308, -1.363], [-4.154, -4.154, -1.363], [-4.154, 0.0, -1.363], [0.0, 0.0, -1.363], [-10.385, -8.308, 0.0], [-2.077, -4.154, 0.0], [-6.231, -8.308, 0.0], [-6.231, -4.154, 0.0], [-6.231, 0.0, 0.0], [-2.077, 0.0, 0.0], [-10.385, -10.385, 1.597], [-2.077, -6.231, 1.597], [-6.231, -10.385, 1.597], [-6.231, -6.231, 1.597], [-6.231, -2.077, 1.597], [-2.077, -2.077, 1.597], [-8.308, -10.385, 3.195], [-8.308, -6.231, 3.195], [-4.154, -10.385, 3.195], [-4.154, -6.231, 3.195], [-4.154, -2.077, 3.195], [-8.308, -2.077, 3.195], [-8.308, -8.308, 4.557], [-8.308, -4.154, 4.557], [-4.154, -8.308, 4.557], [-4.154, -4.154, 4.557], [-4.154, 0.0, 4.557], [0.0, 0.0, 4.557], [-10.403, -8.345, 5.901], [-2.058, -4.119, 5.903], [-6.22, -8.292, 5.883], [-6.248, -4.179, 5.882], [-6.223, -0.002, 5.997], [-2.083, -0.009, 6.004], [-6.257, -2.154, 7.516], [-6.207, -10.316, 7.521], [-2.085, -6.232, 7.443], [-6.244, -6.236, 7.514], [-10.351, -10.36, 7.604], [-2.096, -2.114, 7.621], [-4.138, -5.663, 8.975], [-8.351, -6.815, 8.984], [-4.177, -10.195, 9.186], [-8.265, -2.307, 9.208], [-4.231, -2.228, 9.212], [-8.237, -10.235, 9.223], [-4.069, -7.85, 9.804], [-8.392, -4.644, 9.86], [-4.165, -0.003, 10.105], [-8.271, -9.496, 11.585], [-4.216, -2.93, 11.582], [-7.932, -1.936, 11.621], [-4.563, -10.498, 11.608], [-10.717, -7.829, 11.714], [-1.806, -4.57, 11.707], [-5.718, -7.747, 11.745], [-2.24, -0.295, 11.711], [-10.248, -12.142, 11.72], [-6.717, -4.85, 11.788], [-8.498, -3.734, 13.695], [-4.03, -8.703, 13.696], [-2.11, -6.21, 13.682], [-4.899, -6.205, 13.72], [-3.73, -1.224, 13.706], [-6.854, -8.717, 13.74], [-9.562, -8.716, 13.758], [-8.788, -11.199, 13.719], [-2.962, -3.704, 13.77], [-11.532, -11.174, 13.784], [-5.676, -3.691, 13.734], [-7.659, -6.227, 13.774], [-0.991, -1.247, 13.785], [-6.525, -1.219, 13.755], [-6.0, -11.206, 13.753], [-5.834, -7.454, 15.967], [-6.688, -4.972, 15.974], [-3.083, -7.462, 15.969], [-9.446, -4.959, 15.978], [-3.901, -4.962, 15.985], [-6.965, -12.442, 15.984], [-1.966, -2.469, 15.994], [-10.567, -9.957, 15.991], [-9.716, -12.446, 15.989], [-8.632, -7.466, 15.998], [-4.187, -12.446, 16.0], [-5.029, -9.941, 15.994], [-7.497, -2.484, 15.992], [-4.744, -2.464, 16.01], [-7.788, -9.961, 16.011], [-5.99, -11.201, 18.258], [-11.524, -11.198, 18.251], [-4.053, -8.706, 18.241], [-4.883, -6.21, 18.241], [-8.759, -11.201, 18.251], [-9.587, -8.703, 18.254], [-2.113, -6.214, 18.255], [-2.941, -3.723, 18.247], [-6.819, -8.707, 18.252], [-7.64, -6.215, 18.24], [-8.48, -3.724, 18.244], [-1.004, -1.227, 18.25], [-5.706, -3.719, 18.251], [-6.543, -1.227, 18.262], [-3.769, -1.228, 18.254], [-5.016, -9.953, 20.52], [-10.556, -9.954, 20.511], [-3.082, -7.458, 20.51], [-3.914, -4.966, 20.524], [-7.782, -9.954, 20.524], [-8.61, -7.462, 20.512], [-9.446, -4.97, 20.503], [-1.972, -2.482, 20.521], [-5.845, -7.46, 20.509], [-6.677, -4.965, 20.512], [-7.51, -2.477, 20.516], [-4.196, -12.446, 20.519], [-4.735, -2.473, 20.516], [-9.73, -12.443, 20.523], [-6.962, -12.443, 20.519]]}}], "notes_on_the_results": {"notes": ["at electron barriers under 0.17 eV the Fermi level is inside r²SCAN's own conduction band, whose electrons may hold the barrier up", "the search could add or remove atoms at the chemical potentials given, as if from a reservoir, and the interface energy includes what that gained; had the two crystals been their only source, with pure elements left over or the alloy's proportions shifted, the same cells would give 2.12 J/m², or less if those elements reacted in turn", "along (001) this ordered alloy is a stack of pure planes, and the search tried only three of each face's four endings, so which parent compound's layer meets the contact, and a surplus of up to a plane, may come from that limit or from only a slight preference", "the calculated gap is 0.2 to 0.4 eV narrower than the measured one"]}, "run_times": ["structure search with the learned potential PET-MAD, 5 runs (153 to 195 atoms): 492 to 660 s each on 16 vCPUs (AMD EPYC, Intel Xeon).", "r²SCAN relaxation in our DFT code, 2 runs (153 to 154 atoms): 485 to 713 s each on 16 vCPUs (AMD EPYC).", "r²SCAN single point in our DFT code (153 atoms): 639 s on 60 vCPUs (AMD EPYC).", "r²SCAN single point in our DFT code, 3 runs (154 to 195 atoms): 157 to 312 s each on 60 vCPUs (AMD EPYC, Intel Xeon).", "r²SCAN relaxation in our DFT code, 2 runs (194 to 195 atoms): 521 to 913 s each on 60 vCPUs (AMD EPYC)."]}